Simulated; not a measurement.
{"formula": "Cs2PuO2(OH)2", "space_group": "P-1", "property": "effective masses", "method": {"name": "r²SCAN without spin–orbit coupling or phonons, as the bare bands' conductivity masses, averaged over each edge's carriers at 300 K", "program": "The DFT code and BoltzTraP2 26.3.1"}, "notes": ["A carrier's mass is the harmonic mean over directions.", "The distance to the next band is the least at one k-point, among the states within 0.1 eV of the edge.", "A density-of-states mass is that of one band with both spins which would hold as many carriers.", "The moments are held in their order, which a real crystal may have lost at 300 K. Another order, even of nearly the same energy, can halve or double a heavy mass.", "Values are capped at 50 mₑ. A heavier mass is only rough, and the interpolation's noise can make it far too light.", "In reality an actinide's 5f bands are much changed by spin–orbit coupling and by correlation, which are left out, so the figures for any edge that is made of them are only a rough guide.", "Coordinates of k are in the reciprocal axes of the conventional cell.", "The remaining notes are on the crystal's structure and ground state.", "A partly filled 5f shell has several states in r²SCAN, and a calculation can end in one that is up to 0.1 eV per atom above the lowest, with another gap and another ranking of the magnetic orders. An order of the 5f electrons can distort a crystal far more here than it really does: in our tests it strained a cubic one by 3.5%.", "r²SCAN puts the filled 5f levels of plutonium too high and the empty ones too low, so the real gap may be much wider than r²SCAN's, as it was by 1.5 to 2 eV in our tests of three dioxides.", "r²SCAN can choose the wrong magnetic order, or give one to a crystal that really has none."], "caution": "Some of these results are doubtful; see the notes after them.", "structure": {"cell": {"a": 3.501, "b": 6.515, "c": 7.884, "alpha": 111.66, "beta": 102.77, "gamma": 95.34}, "sites": [["Cs", "2i", 0.2051, 0.6324, 0.2866], ["Pu", "1a", 0, 0, 0], ["O", "2i", 0.1372, 0.1546, 0.3345], ["O", "2i", 0.4818, 0.7865, 0.9947], ["H", "2i", 0.1367, 0.8731, 0.6627]], "relaxed_in": "r²SCAN", "starting_structure": "a calculated one from the Alexandria database"}, "values": {"electron_mass_mₑ": 9.0, "electron_masses_by_direction_mₑ": {"along a": 3.1, "at 10° from [111]": "over 50", "at 7° from [01−1]": "over 50"}, "electron_density_of_states_mass_mₑ": 14, "effective_density_of_conduction_states_at_300_K_per_cm3": 1.3e+21, "conduction_bottom_at": "near k = (−0.31, 0.14, 0.23)", "distance_to_the_next_conduction_band_of_its_spin_eV": 0.42, "distance_to_the_conduction_bottom_of_the_other_spin_eV": 1.26, "hole_mass_mₑ": 8.6, "hole_masses_by_direction_mₑ": {"along a": 2.9, "at 6° from b": "over 50", "at 3° from the normal to the ab plane": "over 50"}, "hole_density_of_states_mass_mₑ": 9.8, "effective_density_of_valence_states_at_300_K_per_cm3": 7.7e+20, "valence_top_at": "zone-boundary point k = (0, 0.5, −0.5)", "distance_to_the_next_valence_band_of_its_spin_eV": 0.16, "distance_to_the_valence_top_of_the_other_spin_eV": 1.94}, "ground_state": {"method": "r²SCAN", "program": "dft", "energy_above_hull_meV_per_atom": 93, "magnetic_order": "ferromagnetic", "kind_of_order_is_decided_in_this_method": false}, "notes_on_the_results": {"notes": ["Electrons, whose edge lies at a point near k = (−0.31, 0.14, 0.23): 3.08 mₑ along a, 210 at 10° from [111] and 440 at 7° from [01−1], with a harmonic mean of 9.05. Their density-of-states mass, that of one band with both spins which would hold as many carriers as all their valleys do, is 13.7 mₑ. At the edge's own wavevector, the next band of its spin lies 0.56 eV higher. Among the states within 0.1 eV of the edge, that vertical distance falls to about 0.42 eV. The other spin's edge lies about 1.26 eV higher.", "Holes, whose edge lies at the zone-boundary point k = (0, 0.5, −0.5): 2.91 mₑ along a, 250 at 6° from b and 1900 at 3° from the normal to the ab plane, with a harmonic mean of 8.62. Their density-of-states mass, that of one band with both spins which would hold as many carriers as all their valleys do, is 9.81 mₑ. At the edge's own wavevector, the next band of its spin lies 0.62 eV lower. Among the states within 0.1 eV of the edge, that vertical distance falls to about 0.16 eV. The other spin's edge lies about 1.94 eV lower.", "HSE06 puts the conduction bottom at zone-boundary point k = (0.5, 0, −0.5), so the electrons' masses may differ from these.", "HSE06 puts the valence top at zone-boundary point k = (0.5, −0.5, 0), so the holes' masses may differ from these.", "The gap of these bands, 1.00 eV, is well under HSE06's, 2.97, so their edges may be other states than the real ones, or have other shapes.", "The remaining notes are on the crystal's structure and ground state.", "The crystal's relaxation began in space group C2/m with 9 atoms in the primitive cell, and didn't keep that symmetry.", "The ground state's moments on plutonium are the spins alone, without the orbital moments that spin–orbit coupling brings. The real moments on plutonium, and their order, may be quite different, or they may vanish.", "The magnetic order is undecided, since the lowest states are too close to rank with confidence."], "on_the_method": {"known_error": "We have no test on magnets or on bands as narrow as its electrons' and holes', whose masses depend strongly on the functional, and whose real carriers often hop as small polarons."}}, "run_times": {"this_property": ["r²SCAN single point with band energies, 5 runs (9 atoms, 300 k-points, spin-polarised): from 65 s to 1.7 min (both of those: bands at 320 k-points) on 16 vCPUs (Intel Xeon), summing to 7.0 min.", "BoltzTraP2, band interpolation and Boltzmann transport (9 atoms, 5 bands, 449 irreducible k-points): 6 s on 4 vCPUs (AMD EPYC).", "Together these used 1.9 vCPU-hours."]}}